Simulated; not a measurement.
{"formula": "MgFe4(PO4)4", "space_group": "P-1", "property": "electric field gradients and quadrupole couplings", "method": {"name": "r²SCAN+U (U = 2.5 eV on Fe)", "program": "dft", "known_error": "In our tests on 74 crystals, none a known magnet or with a U, 83 quadrupole couplings lay typically 10% from the measured ones, but small ones can be far off, and in four salts with nearly degenerate d orbitals Fe's Mössbauer splittings were mostly 1.6 to 3 times too large."}, "notes": ["The gradients are for atoms at rest. Vzz is the tensor's principal value of largest size. A coupling is the size of eQVzz/h, for the isotope's tabulated quadrupole moment Q (Stone, IAEA, INDC(NDS)-0833, 2021). A site's number counts its element's sites in the structure's order.", "The gradients are those of the magnetic state, whose order, uneven filling of the orbitals or slight distortion can give a site a gradient or an asymmetry that the structure's symmetry forbids. Where it makes a site's atoms differ, the largest is given. An NQR line leaves out the hyperfine field of that order, which would split it.", "The remaining notes are on the crystal's structure and ground state.", "In our tests on oxides, the gap in r²SCAN with a U missed measured ones by 0.5 eV on average, and was about as often too wide as too narrow.", "r²SCAN+U can choose the wrong magnetic order, or give one to a crystal that really has none."], "caution": "Some of these results are doubtful; see the notes after them.", "structure": {"cell": {"a": 5.285, "b": 7.74, "c": 8.659, "alpha": 85.93, "beta": 86.26, "gamma": 73.47}, "sites": [["Mg", "1a", 0, 0, 0], ["Fe", "2i", 0.0452, 0.2072, 0.4769], ["Fe", "2i", 0.4321, 0.3118, 0.9763], ["P", "2i", 0.1055, 0.695, 0.1832], ["P", "2i", 0.3622, 0.8115, 0.6885], ["O", "2i", -0.0095, 0.3475, 0.6522], ["O", "2i", 0.127, 0.2375, 0.9278], ["O", "2i", 0.1889, 0.969, 0.5851], ["O", "2i", 0.2341, 0.8516, 0.1713], ["O", "2i", 0.2448, 0.6592, 0.6512], ["O", "2i", 0.3145, 0.5329, 0.1169], ["O", "2i", 0.3172, 0.8531, 0.86], ["O", "2i", 0.3456, 0.2246, 0.3574]], "relaxed_in": "r²SCAN+U (U = 2.5 eV on Fe)", "starting_structure": "a calculated one from the Alexandria database"}, "values": {"sites": {"Mg": {"Vzz_1e21_V_per_m2": 1.73, "asymmetry": 0.95, "Vzz_axis": "at 78° to its shortest bond (to O)", "isotope": "25Mg", "quadrupole_coupling_size_MHz": 8.32, "highest_NQR_line_MHz": 2.22}, "Fe1": {"Vzz_1e21_V_per_m2": 5.08, "asymmetry": 0.67}, "Fe2": {"Vzz_1e21_V_per_m2": 14.9, "asymmetry": 0.4}, "P1": {"Vzz_1e21_V_per_m2": 1.41, "asymmetry": 0.76}, "P2": {"Vzz_1e21_V_per_m2": 2.96, "asymmetry": 0.29}, "O1": {"Vzz_1e21_V_per_m2": 9.25, "asymmetry": 0.35, "isotope": "17O", "quadrupole_coupling_size_MHz": 5.73, "highest_NQR_line_MHz": 1.68}, "O2": {"Vzz_1e21_V_per_m2": 9.11, "asymmetry": 0.59, "isotope": "17O", "quadrupole_coupling_size_MHz": 5.64, "highest_NQR_line_MHz": 1.6}, "O3": {"Vzz_1e21_V_per_m2": 8.77, "asymmetry": 0.59, "isotope": "17O", "quadrupole_coupling_size_MHz": 5.43, "highest_NQR_line_MHz": 1.54}, "O4": {"Vzz_1e21_V_per_m2": 7.66, "asymmetry": 0.28, "isotope": "17O", "quadrupole_coupling_size_MHz": 4.74, "highest_NQR_line_MHz": 1.4}, "O5": {"Vzz_1e21_V_per_m2": 7.41, "asymmetry": 0.61, "isotope": "17O", "quadrupole_coupling_size_MHz": 4.59, "highest_NQR_line_MHz": 1.29}, "O6": {"Vzz_1e21_V_per_m2": 8.79, "asymmetry": 0.51, "isotope": "17O", "quadrupole_coupling_size_MHz": 5.44, "highest_NQR_line_MHz": 1.56}, "O7": {"Vzz_1e21_V_per_m2": 8.59, "asymmetry": 0.51, "isotope": "17O", "quadrupole_coupling_size_MHz": 5.32, "highest_NQR_line_MHz": 1.53}, "O8": {"Vzz_1e21_V_per_m2": 10.5, "asymmetry": 0.04, "isotope": "17O", "quadrupole_coupling_size_MHz": 6.5, "highest_NQR_line_MHz": 1.95}}}, "ground_state": {"method": "r²SCAN+U", "program": "dft", "energy_above_hull_meV_per_atom": 85, "magnetic_order": "antiferromagnetic"}, "notes_on_the_results": {"notes": ["Where the asymmetry is near 1, Vzz's sign and axis say little.", "The remaining notes are on the crystal's structure and ground state.", "The electrons with a U may settle in several states, and this is the lowest that a search found in this cell."]}, "run_times": {"this_property": ["r²SCAN+U single point with electric field gradients (50 atoms, 60 k-points, spin-polarised): 1.8 min on 16 vCPUs (AMD EPYC)."]}}